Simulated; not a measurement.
{"formula": "BaB4O6F2", "space_group": "Cc", "property": "elastic stiffness", "method": {"name": "r²SCAN, from the stresses under strains of about 1% with the atoms relaxed, at 0 K", "program": "dft", "known_error": "In our tests of r²SCAN on semiconductors and insulators without moments, the bulk modulus was typically 6% from the measured one (167 crystals), and the shear modulus 4%, mostly too high (57)."}, "notes": ["The constants are the independent ones, in Voigt's notation, with x along a and y in the plane of a and b.", "The first three moduli are a polycrystal's, as Hill's means of Reuss's and Voigt's bounds, and they give the sound speeds and the Debye temperature. The hydrostatic bulk modulus is a single crystal's, in the limit of zero pressure. The minimum conductivity is Cahill's estimate of what vibrations alone would carry in the same solid fully disordered, at high temperature, and isn't the crystal's.", "An elastically stable crystal can still have unstable vibrations.", "The remaining notes are on the crystal's structure and ground state.", "The gap in r²SCAN is typically 20 to 30% too narrow, by our tests."], "caution": "Some of these results are doubtful; see the notes after them.", "values": {"bulk_modulus_GPa": 37.0, "shear_modulus_GPa": 20.0, "young_modulus_GPa": 50.9, "poisson_ratio": 0.27, "elastically_stable": true, "elastic_constants_GPa": {"C11": 143, "C12": 16.4, "C13": 18.6, "C22": 151, "C23": 21.2, "C33": 31.5, "C44": 4.5, "C55": 3.8, "C66": 62.8, "C15": -5.4, "C25": -3.3, "C35": -4.0, "C46": -0.3}, "density_g_per_cm3": 2.71, "hydrostatic_bulk_modulus_GPa": 25.4, "bulk_modulus_bounds_GPa": [25.4, 48.6], "shear_modulus_bounds_GPa": [7.9, 32.2], "universal_anisotropy_index": 16, "bulk_over_shear_modulus": 1.85, "young_moduli_along_x_y_z_GPa": [129, 137, 24.2], "linear_compressibilities_along_x_y_z_per_TPa": [4.02, 2.47, 33.1], "longitudinal_sound_speed_km_per_s": 4.85, "transverse_sound_speed_km_per_s": 2.72, "mean_sound_speed_km_per_s": 3.02, "debye_temperature_K": 367, "minimum_lattice_thermal_conductivity_W_per_m_K": 0.95}, "structure": {"cell": {"a": 6.618, "b": 11.515, "c": 10.223, "beta": 98.55}, "sites": [["Ba", "4a", 0, 0.1942, 0], ["B", "4a", 0.0179, 0.4772, 0.5746], ["B", "4a", 0.0717, 0.265, 0.6437], ["B", "4a", 0.1705, 0.0656, 0.5904], ["B", "4a", 0.3251, 0.3953, 0.1388], ["O", "4a", -0.0206, -0.0259, 0.0989], ["O", "4a", 0.116, 0.3734, 0.5812], ["O", "4a", 0.1188, 0.4204, 0.0747], ["O", "4a", 0.2222, 0.179, 0.6064], ["O", "4a", 0.305, 0.0206, 0.0624], ["O", "4a", 0.3669, 0.2756, 0.1137], ["F", "4a", 0.1239, 0.2812, 0.7858], ["F", "4a", 0.3302, 0.4136, 0.2806]], "relaxed_in": "r²SCAN", "starting_structure": "a calculated one from the Open Quantum Materials Database"}, "ground_state": {"method": "r²SCAN", "program": "dft", "energy_above_hull_meV_per_atom": 27, "magnetic_order": "none"}, "notes_on_the_results": {"notes": ["The crystal is so anisotropic that its polycrystal's moduli are only a rough guide.", "The remaining notes are on the crystal's structure and ground state.", "The crystal's relaxation moved far from the starting structure.", "The crystal lies 27 meV per atom above another structure of this formula, one from OQMD in space group P2_1/c."]}, "run_times": {"this_property": ["r²SCAN relaxation in a fixed cell for the elastic constants, 9 runs (26 atoms, 60 k-points): from 20 s (4 steps) to 60 s (6 steps) on 16 vCPUs (AMD EPYC), summing to 6.2 min."]}}